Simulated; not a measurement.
{"formula": "Ta6Ni16Ge7", "space_group": "Fm-3m", "property": "plasma frequency and Fermi velocity", "method": {"name": "r²SCAN", "program": "The DFT code and BoltzTraP2 26.3.1", "known_error": "In our tests on 28 metals, its plasma frequencies missed the measured ones by 13% in the median and were mostly too high, most of all in the magnets Fe and FeSn, at 1.7 and 2.6 times the measured."}, "notes": ["BoltzTraP2 interpolated the bands from 145 irreducible k-points. The sums over the Fermi surface are at 300 K, without spin–orbit coupling. The plasma frequency is Drude's, unscreened. All electrons are taken to have one mean free path λ, which isn't calculated. Correlations that make electrons heavier are left out."], "structure": {"cell": {"a": 11.328}, "sites": [["Ta", "24e", 0.2981, 0, 0], ["Ni", "32f", 0.1171, 0.1171, 0.1171], ["Ni", "32f", 0.3337, 0.3337, 0.3337], ["Ge", "4a", 0, 0, 0], ["Ge", "24d", 0, 0.25, 0.25]], "relaxed_in": "r²SCAN", "starting_structure": "a calculated one from the Materials Project"}, "values": {"plasma_frequency_eV": 1.82, "rms_fermi_velocity_1e5_m_per_s": 1.65, "resistivity_times_mean_free_path_1e-16_ohm_m2": 28.8}, "ground_state": {"method": "r²SCAN", "program": "dft", "energy_above_hull_meV_per_atom": 0, "magnetic_order": "none"}, "notes_on_the_results": {"notes": ["On their own k-mesh, these sums have 0.58 states per eV and atom at the Fermi level."]}, "run_times": {"this_property": ["r²SCAN single point with band energies, 7 runs (29 atoms, 5×5×5 k-mesh): from 12 s (bands at 16 k-points) to 2.3 min (bands at 320 k-points) on 16 vCPUs (AMD EPYC), summing to 7.4 min.", "BoltzTraP2, band interpolation and Boltzmann transport, 4 runs (29 atoms, 13 bands): from 5 s (16 irreducible k-points) to 7 s (145 irreducible k-points) on 4 vCPUs (AMD EPYC), summing to 22 s.", "Together these used 2.0 vCPU-hours."]}}